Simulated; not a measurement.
{"formula": "Rb3Pb2Br5Cl2", "space_group": "I4/mmm", "property": "effective masses", "method": {"name": "r²SCAN+rVV10 without spin–orbit coupling or phonons, as the bare bands' conductivity masses, averaged over each edge's carriers at 300 K", "program": "The DFT code and BoltzTraP2 26.3.1", "known_error": "Without spin–orbit coupling, masses in compounds of Tl, Pb, Bi, Po or At can be far off, and in our tests on two lead chalcogenides were about four times the measured ones or more."}, "notes": ["A carrier's mass is the harmonic mean over directions.", "The distance to the next band is the least at one k-point, among the states within 0.1 eV of the edge.", "Spin–orbit coupling on its heavy atoms can change the masses markedly.", "Values are capped at 50 mₑ. A heavier mass is only rough, and the interpolation's noise can make it far too light.", "Coordinates of k are in the reciprocal axes of the conventional cell.", "The remaining notes are on the crystal's structure and ground state.", "Without spin–orbit coupling, the gap in r²SCAN+rVV10 of a halide of Tl or Pb is typically about 10% too narrow.", "With spin–orbit coupling a gap in r²SCAN+rVV10 is usually too narrow, so it needn't be nearer the real one than the gap without."], "structure": {"cell": {"a": 5.866, "c": 27.849}, "sites": [["Rb", "2a", 0, 0, 0], ["Rb", "4e", 0, 0, 0.1801], ["Pb", "4e", 0, 0, 0.3919], ["Br", "2b", 0, 0, 0.5], ["Br", "8g", 0, 0.5, 0.1013], ["Cl", "4e", 0, 0, 0.293]], "relaxed_in": "r²SCAN+rVV10", "starting_structure": "a calculated one from the Alexandria database"}, "values": {"electron_mass_mₑ": 0.31, "electron_masses_by_direction_mₑ": {"in the ab plane": 0.21, "along c": 25}, "electron_density_of_states_mass_mₑ": 1.0, "effective_density_of_conduction_states_at_300_K_per_cm3": 2.6e+19, "conduction_bottom_at": "zone-boundary point k = (0.5, 0.5, 0)", "distance_to_the_next_conduction_band_eV": 0.0, "hole_mass_mₑ": 0.32, "hole_masses_by_direction_mₑ": {"in the ab plane": 0.21, "along c": "over 50"}, "hole_density_of_states_mass_mₑ": 0.73, "effective_density_of_valence_states_at_300_K_per_cm3": 1.6e+19, "valence_top_at": "zone-boundary point k = (0.5, 0.5, 0)", "distance_to_the_next_valence_band_eV": 0.3}, "ground_state": {"method": "r²SCAN+rVV10", "program": "dft", "energy_above_hull_meV_per_atom": 87, "magnetic_order": "none"}, "notes_on_the_results": {"notes": ["Holes, whose edge lies at the zone-boundary point k = (0.5, 0.5, 0): 0.21 mₑ in the ab plane and 11000 along c, with a harmonic mean of 0.32. Their density-of-states mass, with all bands and valleys, is 0.73 mₑ. At the edge's own wavevector, the next band lies 0.30 eV lower. Among the states within 0.1 eV of the edge, that vertical distance is no smaller."]}, "run_times": {"this_property": ["r²SCAN+rVV10 single point with band energies, 2 runs (12 atoms, 25 k-points): 14 s (bands at 1 k-point) and 21 s (bands at 18 k-points) on 4 vCPUs (Intel Xeon).", "r²SCAN+rVV10 single point with band energies, 5 runs (12 atoms, 25 k-points): from 12 s (bands at 50 k-points) to 27 s (bands at 320 k-points) on 16 vCPUs (Intel Xeon), summing to 83 s.", "BoltzTraP2, band interpolation and Boltzmann transport (12 atoms, 6 bands, 411 irreducible k-points): 7 s on 4 vCPUs (AMD EPYC).", "Together these used 25 vCPU-minutes."]}}